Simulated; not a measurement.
{"formula": "Sr2InSbP", "space_group": "P2_1/m", "property": "Mössbauer parameters", "of": {"nucleus": "121Sb"}, "method": {"name": "r²SCAN+rVV10", "program": "dft", "known_error": "In our tests its isomer shifts missed 16 measured ones by 0.5 mm/s on average, and its quadrupole couplings missed 83 measured ones of various elements, three of them Sb's, by 10% in the median."}, "notes": ["The parameters are for atoms at rest. Velocities are for the γ ray of 37.13 keV. The coupling is eQVzz, for the ground level's tabulated quadrupole moment Q of −543 mb (Stone, IAEA, INDC(NDS)-0833, 2021).", "The isomer shift is against InSb, from the density at the nucleus by a straight line that is fitted to the measured shifts of 16 sites. In our tests that line put InSb itself at +0.47 mm/s, and not at zero. How well it ranks similar crystals hasn't been tested.", "Spin–orbit coupling is left out, which can move the gradients at and beside In and Sb. In our tests it moved some heavy elements' by next to nothing, and Bi's in Bi₂Se₃ by over half."], "values": {"sites": {"Sb": {"isomer_shift_mm_per_s": 0.4, "quadrupole_coupling_mm_per_s": 7.7, "Vzz_1e21_V_per_m2": -17.6, "asymmetry": 0.06, "Vzz_axis": "at 89° to its shortest bond (to In)"}}}, "structure": {"cell": {"a": 8.001, "b": 4.403, "c": 9.678, "beta": 107.35}, "sites": [["Sr", "2e", 0.1932, 0.25, 0.462], ["Sr", "2e", 0.1947, 0.25, 0.8958], ["In", "2e", 0.4942, 0.25, 0.2982], ["Sb", "2e", 0.7389, 0.25, 0.8195], ["P", "2e", 0.8127, 0.25, 0.3175]], "relaxed_in": "r²SCAN+rVV10", "starting_structure": "a calculated one from the Alexandria database"}, "ground_state": {"method": "r²SCAN+rVV10", "program": "dft", "energy_above_hull_meV_per_atom": 121, "magnetic_order": "none"}, "notes_on_the_results": {"notes": ["By Löwdin's projections, Sb's valence shell holds 1.51 s and 3.73 p electrons, of which the p orbital along the axis of Vzz holds 1.41 electrons, and the two across it 1.16 each on average. These counts move charge from anions to cations, so they compare only between sites with like neighbours, and to about 0.03 electron. In our tests such counts followed large changes of a gradient, but not always those of about 10%. In a few test crystals an s electron was worth about −19 mm/s of shift, and a p electron +1."]}, "run_times": {"this_property": ["r²SCAN+rVV10 single point with electric field gradients, 2 runs (10 atoms): 20 s (600 k-points) and 32 s (1,232 k-points) on 16 vCPUs (AMD EPYC).", "r²SCAN+rVV10 single point (10 atoms, 280 k-points): 21 s on 16 vCPUs (AMD EPYC).", "Together these used 19 vCPU-minutes."]}}